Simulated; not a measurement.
{"formula": "TlReOCl4", "space_group": "C2/m", "property": "magnetic ground state among collinear orders", "method": {"name": "r²SCAN+rVV10", "program": "dft", "known_error": "On insulators without a U in our tests, it told rightly whether a magnet has a net moment or is an antiferromagnet in 124 of 135, missed measured ordered moments by 0.4 μB on average, and gave an order to 9 of 22 that really have none. Its competing phases and elements may have used any of our builds. Put on one zero, their energies agreed within 0.13 meV per atom in nine of ten, but about one magnetic run in fifty ended in another state."}, "notes": ["The moments are spins alone, and a site's is that within a sphere whose radius is about 0.4 of its atom's shortest bond. That holds only a third to three quarters of a 4d or 5d ion's spin.", "A label such as Cl1 counts that element's sites, in the structure's order.", "The values with spin–orbit coupling rest on a further run, with no atom moved and the spins started along c. All the others leave it out.", "Without a U, the gap in r²SCAN+rVV10 of a compound with moments on an open d shell can be several times too narrow.", "The magnetic orders were compared without spin–orbit coupling, which is strong on Re, and can change which is lowest."], "caution": "Some of these results are doubtful; see the notes after them.", "values": {"magnetic_order": "antiferromagnetic", "kind_of_order_is_decided_in_this_method": true, "net_moment_μB_per_formula_unit": 0.0, "site_moments_μB": {"Re": [0.69, -0.69], "O": [0.13, -0.13, 0.0], "Cl1": [0.06, -0.06], "Cl2": [0.06, -0.06]}, "with_spin_orbit": {"sizes_of_spin_moments_μB": {"Re": 0.66}}, "without_it_on_the_same_k_points": {"sizes_of_spin_moments_μB": {"Re": 0.69}}, "list_of_orders": [{"order": "spins opposed in none of the Re–Re pairs at 3.74 Å, all at 6.33 Å and half at 7.47 Å", "energy_meV_per_magnetic_atom": -12.7}, {"order": "the ground state's order (spins opposed in half of the Re–Re pairs at 3.74 Å, 3/4 at 6.33 Å and half at 7.47 Å)", "energy_meV_per_magnetic_atom": -11.4}, {"order": "spins opposed in half of the Re–Re pairs at 3.74 Å, 3/4 at 6.33 Å and 3/4 at 7.47 Å", "energy_meV_per_magnetic_atom": -9.7}, {"order": "spins opposed in none of the Re–Re pairs at 3.74 Å, all at 6.33 Å and 1/4 at 7.47 Å", "energy_meV_per_magnetic_atom": -9.2}, {"order": "parallel spins", "energy_meV_per_magnetic_atom": 0}, {"order": "spins opposed in all of the Re–Re pairs at 3.74 Å, half at 6.33 Å and none at 7.47 Å (0.5 μB on Re)", "energy_meV_per_magnetic_atom": 64}]}, "structure": {"cell": {"a": 12.054, "b": 3.729, "c": 7.466, "beta": 109.32}, "sites": [["Tl", "2a", 0, 0, 0], ["Re", "2d", 0, 0.5, 0.5], ["O", "2c", 0, 0, 0.5], ["Cl", "4i", 0.3504, 0, 0.2009], ["Cl", "4i", 0.3598, 0, 0.6552]], "relaxed_in": "r²SCAN+rVV10", "starting_structure": "a calculated one, made by putting other elements into a structure from the Materials Project or the Crystallography Open Database and relaxing it with the learned potential PET-OMat"}, "ground_state": {"method": "r²SCAN+rVV10", "program": "dft", "energy_above_hull_meV_per_atom": 13}, "notes_on_the_results": {"notes": ["By their coarse meshes of k-points, the list's energies can be several meV off.", "Spins are opposed in half of the Re–Re pairs at 3.73 Å. The pairs that O bridges at over 140° are Re–O–Re at 3.73 Å (180°), half opposed.", "This is the lowest state found from 15 collinear starts. The list's distances and energies, per Re, are from rougher runs with fewer k-points, on the structure relaxed from parallel spins. With the two compared states relaxed and with the full k-points, this state lies 32 meV per Re below parallel spins. The order that is lowest in the list ends 19.8 meV per Re above this one. The list leaves out further states, from −8.5 up. In the list, the states at −12.7, −9.2, 0 and +64 are metals.", "In its magnetic order, a distortion shifts atoms by up to 0.01 Å, which is averaged out in the structure that is given."]}}